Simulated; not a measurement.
{"subject": "Diffusion of one In adatom on monolayer 1T-HfSe₂", "series": ["Adatoms on monolayer 1T-HfSe₂, in which the adatom changes", "In adatoms on free-standing monolayers, in which the monolayer changes"], "substrate": "The cell has Hf₁₆Se₃₂ and one adatom, in 15.02 × 15.02 Å at 60°, and is 18.6 Å high. The sheet is free-standing, with no atom held, and its unstrained r²SCAN+rVV10 lattice constant is 3.755 Å. The clean slab was relaxed in each semilocal method, also from one random shake, which found nothing lower by over 0.02 eV.", "method": {"r²SCAN+rVV10": "Plane-wave PAW in the DFT code, with a cutoff of 450 eV (the middle of a smooth one), 2 × 2 k-points centred on Γ, Gaussian smearing of 0.01 eV extrapolated to zero, and a dipole correction. Spin is collinear, with a free moment. Each site and saddle is converged to 0.03 eV/Å on DFT's own forces, and each saddle's DFT curvature along its path is negative or nearly zero, unless a doubt says otherwise. Forces had an SCF tolerance of 1e-6 eV an atom, which is looser than the default. Each energy had the default, and the program's search for lower electronic states.", "rev-vdW-DF2": "Converged in the same way at its own lattice constant (-0.1%), with a cutoff of 420 eV. Its points began at r²SCAN+rVV10's, and it had no search of its own for other sites or paths.", "PBEsol": "Converged in the same way at its own lattice constant (-1.2%), with a cutoff of 420 eV. Its points began at r²SCAN+rVV10's, and it had no search of its own for other sites or paths.", "HSE06+D3(BJ)": "Single points on r²SCAN+rVV10's structures, at 420 eV, with the search for lower electronic states. D3 has its published weights, under which its coefficients can jump along a path, so the barriers are HSE06's without it. Only each route's highest saddle was repeated.", "search": "The learned potential PET-MAD-S v1.6.0 and then PET-OMat-S v1.0.0, corrected to this case's 14 r²SCAN+rVV10 points, proposed the structures. From 8 unlike places it found 2 sites and traced 1 path between sites. Exchange with the surface's atoms isn't covered. Every energy here is DFT's, but which sites a saddle joins, and the stability of each point in other directions, rest on that corrected potential.", "left_out": "The energies have no zero-point or thermal part, and no spin–orbit coupling. The cell is neutral, and the surface has no defects but those named."}, "known_errors": ["Against 87 measured barriers on flat faces, mostly of metals, r²SCAN+rVV10's median error is 26% (0.08 eV), more often too high than too low, which misses our mark of 20%. Between cases that share an adatom or a substrate and differ by over 0.1 eV, it has the right order in 169 of 186 pairs, with a mean error of 47% of the mean difference. The measurements have errors too, and those of different laboratories sometimes differ severalfold. Only 9 of them aren't on metals (Ge(001), Si(001), TiO2(110), graphene), and there the median error is 31% (0.09 eV), or 26% in PBEsol.", "Against 26 measured adsorption energies of metal atoms, nearly all on metals, r²SCAN+rVV10's median error is 26% (0.53 eV; always guessing the measured median gives 15%), and it binds too strongly in 21. That misses our mark of 10%.", "A harder search from other starts, begun on another potential, was made for 10 random cases of this sort. It changed 1 of 8 barriers by over 0.03 eV (+0.03 eV), and 1 more had a value in only one of the searches. Rearranged structures are only met by chance, and it met one over 0.1 eV below the usual search's lowest in none of those cases. In one its lowest site was 0.4 eV (15%) higher.", "In 5 random cases on sheets, a wider cell changed barriers by a mean of 0.01 eV (2% of their mean size) and at most 0.02 eV, and adsorption energies by a mean of 0.03 eV (1% of their mean size) and at most 0.08 eV. In 1 case the larger cell gave no barrier."], "meanings": "An adsorption energy is from the clean slab and the free atom, and is negative where the atom binds. A barrier for hopping is the highest saddle on the lowest route that was found from the adatom's lowest site to a copy of it, less that site's energy. A structure counts as rearranged, and not as a site, if an atom of the slab has left its place, or if the adatom lies over 2 Å below where it would touch the slab from above (by covalent radii).", "doubts": ["Some of these results are doubtful; see the notes after them."], "energies_eV": {"barrier for hopping, in the easiest direction": {"r²SCAN+rVV10": 0.115, "rev-vdW-DF2": 0.112, "PBEsol": 0.139, "HSE06": 0.108}, "adsorption energy": {"r²SCAN+rVV10": -2.2, "rev-vdW-DF2": -2.263, "PBEsol": -2.448, "HSE06+D3(BJ)": -2.284}}, "agreement_between_methods": ["The barrier for hopping spans 0.031 eV among these 4 methods, or 26% of their mean size.", "The adsorption energy spans 0.248 eV among these 4 methods, or 11% of their mean size.", "They agree on the sign of each energy that more than one of them gives."], "rates_per_second": {"about": "At 25, 100, 250 and 400 °C, for crossing one copy of that saddle from the site that its barrier counts from, by transition-state theory with no tunnelling or recrossing. Every method takes r²SCAN+rVV10's prefactors, which treat the adatom alone, on a held slab, as a quantum harmonic oscillator. The prefactors haven't been checked against measurements, and an error of 0.1 eV in a barrier changes a rate 49-fold at 25 °C and 5.6-fold at 400 °C.", "hopping, in the easiest direction": {"prefactor": "1.1e12, 1.1e12, 1.1e12, 1.1e12 (from vibrations of 1.4, 1.4 and 2.7 THz at the site, and 1.9 and 2.7 THz across the saddle)", "note": "The barrier is under 3 kT from 250 °C in r²SCAN+rVV10, rev-vdW-DF2 and HSE06, and from 400 °C in PBEsol. The motion is then no longer by separate hops, and the rate is only a scale.", "r²SCAN+rVV10": "1.2e10, 3.0e10, 8.4e10, 1.5e11", "rev-vdW-DF2": "1.4e10, 3.3e10, 8.9e10, 1.6e11", "PBEsol": "4.8e9, 1.4e10, 4.9e10, 9.8e10", "HSE06": "1.6e10, 3.7e10, 9.8e10, 1.7e11", "fastest_over_slowest": "3.3, 2.6, 2, 1.7"}}, "routes_in_r²SCAN+rVV10": {"barrier for hopping, in the easiest direction": "Routes of this height span the whole plane. On the corrected potential one of them has 2 moves, of 2.2 and 2.2 Å, and advances by (1.9, -3.3) Å."}, "sites_and_saddles_in_r²SCAN+rVV10": {"lowest site": {"place": "the site above Hf", "nearest_neighbours_A": "3 Se at 3.00, 1 Hf at 3.78", "height_over_the_clean_slab's_outermost_atom_A": 2.06, "most_displaced_atom_of_the_slab": "Hf, by 0.16 Å", "adatom's_Bader_charge_e": 0.67, "adatom's_Hirshfeld_moment_muB": 0.0, "cell's_moment_muB": 0.5, "atoms_around_the_adatom_A": "In 0.00 0.00 0.00; Se 1.86 1.07 -2.09; Se -1.86 1.07 -2.09; Se 0.00 -2.15 -2.09; Hf 0.00 0.00 -3.78; Se 0.00 4.32 -2.05; Se 3.74 -2.16 -2.05; Se -3.74 -2.16 -2.05"}, "saddle of the hop": {"energy_over_the_lowest_site_eV": 0.115, "place": "1.1 Å from the site above a chalcogen of the lower plane", "nearest_neighbours_A": "1 Se at 2.89, 1 Se at 2.90, 1 Se at 3.84, 1 Se at 3.89, 1 Hf at 3.99", "height_over_the_clean_slab's_outermost_atom_A": 2.15, "most_displaced_atom_of_the_slab": "Hf, by 0.12 Å", "adatom's_Bader_charge_e": 0.7, "adatom's_Hirshfeld_moment_muB": 0.0, "cell's_moment_muB": 0.49, "adatom's_rough_share_of_the_motion_along_the_path": 0.97, "atoms_around_the_adatom_A": "In 0.00 0.00 0.00; Se -0.97 -1.62 -2.19; Se 0.92 1.65 -2.19; Se 2.76 -1.60 -2.14; Se -2.80 1.62 -2.15; Hf -0.98 0.57 -3.82"}, "other site 1": {"energy_over_the_lowest_site_eV": 0.0, "place": "the site above a chalcogen of the lower plane", "nearest_neighbours_A": "1 Se at 2.97, 2 Se at 2.98", "height_over_the_clean_slab's_outermost_atom_A": 2.03, "most_displaced_atom_of_the_slab": "Hf, by 0.06 Å", "adatom's_Bader_charge_e": 0.7, "adatom's_Hirshfeld_moment_muB": 0.0, "atoms_around_the_adatom_A": "In 0.00 0.00 0.00; Se 0.00 2.17 -2.03; Se 1.88 -1.09 -2.03; Se -1.89 -1.09 -2.03; Hf 1.90 1.10 -3.63; Hf 0.00 -2.20 -3.63; Hf -1.90 1.10 -3.63"}}, "clean_surface": {"band_edges_on_a_Γ_centred_3x3_mesh_from_the_vacuum_eV": {"r²SCAN+rVV10": [-5.9, -4.94], "HSE06+D3(BJ)": [-6.1, -4.78]}, "the_same_at_the_k_points_of_the_adatom's_runs,_which_can_miss_the_edges": {"r²SCAN+rVV10": [-5.9, -4.95], "HSE06+D3(BJ)": [-6.1, -4.78]}}, "free_atom": {"moment_muB": {"r²SCAN+rVV10": 1.0, "rev-vdW-DF2": 1.0, "PBEsol": 1.0, "HSE06+D3(BJ)": 1.0}}, "notes_on_the_results": {"doubts": ["In r²SCAN+rVV10 the lowest site, saddle of the hop and other site 1 have partly filled or nearly touching levels, so the energy and moment there may depend on the cell and the k-mesh, and no polaron was sought.", "For the lowest site, the program warned in HSE06+D3(BJ) that D3's coefficients switch near this geometry, which affects the adsorption energy.", "For the lowest site and saddle of the hop, the program warned in HSE06+D3(BJ) of excitonic instability.", "For the lowest site and saddle of the hop, the program warned in HSE06+D3(BJ) that the state's uneven filling of the k-points may be an artefact of exact exchange.", "In HSE06+D3(BJ) the lowest site and saddle of the hop have partly filled or nearly touching levels, so the energy and moment there may depend on the cell and the k-mesh, and no polaron was sought."]}, "run_times": ["r²SCAN+rVV10 scan of a sheet's lattice constant in the DFT code (3 atoms): 20 s on 8 vCPUs (AMD EPYC).", "r²SCAN+rVV10 relaxation of a clean slab (48 atoms): 264 s on 16 vCPUs (AMD EPYC).", "search for sites and paths on the learned potential PET-MAD-S v1.6.0 (49 atoms): 67 s on 8 vCPUs (AMD EPYC).", "r²SCAN+rVV10 single points that steer the search in the DFT code, 4 runs (49 atoms): 12 to 13 s each on one H100.", "search for sites and paths on the learned potential PET-OMat-S v1.0.0, corrected to the DFT points so far, 2 runs (49 atoms): 77 to 181 s each on 8 vCPUs (AMD EPYC, Intel Xeon).", "r²SCAN+rVV10 points that settle a minimum, and its search for lower states, in the DFT code, 2 runs (49 atoms): 32 to 42 s each on one H100.", "r²SCAN+rVV10 points that settle a saddle, and its search for lower states, in the DFT code (49 atoms): 38 s on one H100.", "r²SCAN+rVV10 single point of a clean slab, with the search for lower states, in the DFT code (48 atoms): 236 s on 16 vCPUs (AMD EPYC).", "r²SCAN+rVV10 states of a free atom in the DFT code (1 atoms): 169 s on 8 vCPUs (AMD EPYC).", "r²SCAN+rVV10 single point of a clean slab, for its band edges, in the DFT code (48 atoms): 9 s on one H200.", "r²SCAN+rVV10 single points for the adatom's vibrations in the DFT code, 2 runs (49 atoms): 28 to 61 s each on one H100.", "rev-vdW-DF2 scan of a sheet's lattice constant in the DFT code (3 atoms): 25 s on 8 vCPUs (AMD EPYC).", "rev-vdW-DF2 relaxation of a clean slab, 2 runs (48 atoms): 17 to 152 s each on 16 vCPUs (AMD EPYC).", "rev-vdW-DF2 single point of a clean slab, with the search for lower states, in the DFT code (48 atoms): 123 s on 16 vCPUs (AMD EPYC).", "rev-vdW-DF2 states of a free atom in the DFT code (1 atoms): 131 s on 8 vCPUs (AMD EPYC).", "rev-vdW-DF2 points that settle a saddle, and its search for lower states, in the DFT code (49 atoms): 35 s on one H100.", "rev-vdW-DF2 points that settle a minimum, and its search for lower states, in the DFT code, 2 runs (49 atoms): 27 s each on one H100.", "PBEsol scan of a sheet's lattice constant in the DFT code (3 atoms): 18 s on 8 vCPUs (AMD EPYC).", "PBEsol relaxation of a clean slab, 2 runs (48 atoms): 10 to 121 s each on 16 vCPUs (AMD EPYC).", "PBEsol single point of a clean slab, with the search for lower states, in the DFT code (48 atoms): 105 s on 16 vCPUs (AMD EPYC).", "PBEsol states of a free atom in the DFT code (1 atoms): 49 s on 8 vCPUs (AMD EPYC).", "PBEsol points that settle a saddle, and its search for lower states, in the DFT code (49 atoms): 26 s on one H100.", "PBEsol points that settle a minimum, and its search for lower states, in the DFT code, 2 runs (49 atoms): 23 to 24 s each on one H100.", "HSE06+D3(BJ) single point of a clean slab, with the search for lower states, in the DFT code (48 atoms): 45 s on one H200.", "HSE06+D3(BJ) states of a free atom in the DFT code (1 atoms): 73 s on 8 vCPUs (AMD EPYC).", "HSE06+D3(BJ) single point of a clean slab, for its band edges, in the DFT code (48 atoms): 15 s on one H200.", "HSE06+D3(BJ) single points, with the search for lower states, in the DFT code (49 atoms): 229 s on one H100."]}